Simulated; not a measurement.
{"formula": "Ni8ZnSn2", "space_group": "Immm", "property": "plasma frequency and Fermi velocity", "method": {"name": "r²SCAN", "program": "The DFT code and BoltzTraP2 26.3.1", "known_error": "In our tests on 28 metals, its plasma frequencies missed the measured ones by 13% in the median and were mostly too high, most of all in the magnets Fe and FeSn, at 1.7 and 2.6 times the measured."}, "notes": ["BoltzTraP2 interpolated the bands from 1642 irreducible k-points. The sums over the Fermi surface are at 300 K, without spin–orbit coupling. The plasma frequency is Drude's, unscreened. All electrons are taken to have one mean free path λ, which isn't calculated. Correlations that make electrons heavier are left out.", "These are the figures of the magnetic order that is given, and can change much with that order."], "caution": "The crystal's structure or ground state is in some doubt; see the notes after the results.", "values": {"plasma_frequency_eV": 4.01, "rms_fermi_velocity_1e5_m_per_s": 2.94, "resistivity_times_mean_free_path_1e-16_ohm_m2": 11.7, "lowest_plasma_frequency_eV": 3.7, "highest_plasma_frequency_eV": 4.25, "resistivity_times_mean_free_path_along_best_axis_1e-16_ohm_m2": 11.3, "resistivity_times_mean_free_path_along_worst_axis_1e-16_ohm_m2": 12.1, "spin_polarisation_of_current_percent": 48}, "structure": {"cell": {"a": 3.609, "b": 7.26, "c": 10.712}, "sites": [["Ni", "4g", 0, 0.2262, 0], ["Ni", "4i", 0, 0, 0.1704], ["Ni", "8l", 0, 0.2596, 0.334], ["Zn", "2b", 0, 0.5, 0.5], ["Sn", "4j", 0.5, 0, 0.3511]], "relaxed_in": "r²SCAN", "starting_structure": "a calculated one from the Alexandria database"}, "ground_state": {"method": "r²SCAN", "program": "dft", "energy_above_hull_meV_per_atom": 70, "magnetic_order": "ferromagnetic"}, "notes_on_the_results": {"notes": ["The plasma frequency is 4.25 eV along b, 4.06 along c and 3.70 along a, with a root mean square of 4.01.", "The resistivity times λ is 11.3 × 10⁻¹⁶ Ω m² along b, 11.8 along a and 12.1 along c, with a harmonic mean of 11.7.", "The mean plasma frequency is 3.44 eV for the majority spin and 2.05 eV for the minority spin, which add in squares. In these sums the two spins have 0.19 and 0.72 states per eV and atom, with root-mean-square velocities of 5.53 and 1.69 × 10⁵ m/s. With one relaxation time, the current's spin polarisation is 48%, in favour of the majority spin.", "The remaining notes are on the crystal's structure and ground state.", "DFT often gives a metal weak moments that the real one lacks, so this one's may not be real."]}, "run_times": {"this_property": ["r²SCAN single point with band energies, 11 runs (11 atoms, 720 k-points, spin-polarised): from 25 s (bands at 98 k-points) to 50 s (bands at 320 k-points) on 16 vCPUs, summing to 7.0 min.", "BoltzTraP2, band interpolation and Boltzmann transport, 4 runs (11 atoms): from 10 s (16 bands, 244 irreducible k-points) to 25 s (16 bands, 1,642 irreducible k-points) on 4 vCPUs (AMD EPYC), summing to 63 s.", "Together these used 1.9 vCPU-hours."]}}